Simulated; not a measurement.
{"formula": "Cu2MgCr4S8", "space_group": "R-3m", "property": "magnetic ordering temperature, exchange couplings and magnons", "method": {"name": "r²SCAN fit to collinear orders' energies, with a classical Monte Carlo", "program": "The DFT code and UppASD 6.0.2", "known_error": "On insulators in our tests, it came within a quarter of the measured ordering temperature for 8 of 17, and was mostly too high."}, "notes": ["These values belong to the calculated collinear order, which may well not be the real one, and another order would have others.", "The couplings are from the energies of collinear orders, with the relaxed crystal held. 20 runs were made, in cells of up to 30 atoms. The k-meshes have 36 to 108 points.", "The model leaves out anisotropy, which can hold a collinear order against a small gain.", "The Curie–Weiss temperature is much rougher than an ordering temperature, and can have the wrong sign where couplings compete.", "A coupling's neighbours are the number of such pairs that an atom of its first site has, on average.", "With the same couplings, quantum spins S would have mean-field and Curie–Weiss temperatures (S + 1)/S times as large as these classical ones.", "For Cr, Mn, Fe and Ni, r²SCAN's couplings are about 1.2 to 2.2 times too strong (judging by Alaei et al., arXiv:2504.15764). Classical spins order too low, which partly hides that in the temperature.", "An element's sites are numbered as they come in the structure.", "The remaining notes are on the crystal's structure and ground state.", "r²SCAN can choose the wrong magnetic order, or give one to a crystal that really has none."], "caution": "The crystal's structure or ground state is in some doubt; see the notes after the results.", "structure": {"cell": {"a": 6.999, "c": 17.822}, "sites": [["Cu", "6c", 0, 0, 0.1406], ["Mg", "3a", 0, 0, 0], ["Cr", "3b", 0, 0, 0.5], ["Cr", "9e", 0.5, 0, 0], ["S", "6c", 0, 0, 0.2635], ["S", "18h", 0.1576, 0.8424, 0.5852]], "relaxed_in": "r²SCAN", "starting_structure": "a calculated one from the Materials Project"}, "values": {"curie_temperature_K": null, "mean_field_temperature_K": null, "curie_weiss_temperature_K": 121, "model_keeps_the_order": false, "magnon_bandwidth_meV": null, "mean_spins_with_what_they_induce_μB": {"Cr1": 3.0, "Cr2": 3.0}, "chief_couplings": [{"pair": "Cr2–Cr2", "distance_Å": 3.5, "neighbours": 4, "J_meV": 5.6}, {"pair": "Cr2–Cr2", "distance_Å": 6.06, "neighbours": 4, "J_meV": -0.6}, {"pair": "Cr2–Cr2", "distance_Å": 6.27, "neighbours": 4, "J_meV": 0.7}, {"pair": "Cr2–Cr2", "distance_Å": 7.0, "neighbours": 2, "J_meV": -2.0}, {"pair": "Cr2–Cr2", "distance_Å": 7.0, "neighbours": 4, "J_meV": -1.1}, {"pair": "Cr2–Cr2", "distance_Å": 7.18, "neighbours": 4, "J_meV": -1.2}, {"pair": "Cr1–Cr2", "distance_Å": 3.59, "neighbours": 6, "J_meV": 8.2}, {"pair": "Cr1–Cr2", "distance_Å": 6.12, "neighbours": 12, "J_meV": 0.23}, {"pair": "Cr1–Cr1", "distance_Å": 7.18, "neighbours": 6, "J_meV": -1.3}]}, "ground_state": {"method": "r²SCAN", "program": "dft", "energy_above_hull_meV_per_atom": 20, "magnetic_order": "ferromagnetic"}, "notes_on_the_results": {"notes": ["They are fitted to E = −Σ J e·e over pairs of unit vectors, so a positive J favours parallel spins. There are 11 couplings, out to 7.2 Å, which take in those of longer bonds. Of the couplings, 2 are too small to tell from none, and taken as none. The fit misses the energies by 0.24 meV per spin, where those energies span 29 meV per spin.", "All of one atom's couplings add up to: Cr1 +44.0, Cr2 +27.0 meV.", "Cooled in UppASD, the model ends in a spiral with a period of about 23 Å, 0.58 meV per spin below this order. That gain is 3.6% of the cooled state's energy. In that state the Cr2–Cr2 pairs at 3.50 Å that are parallel in this order have a mean cosine of +0.74, and the Cr2–Cr2 pairs at 7.00 Å that are parallel in this order have a mean cosine of +0.16.", "In a classical Monte Carlo (UppASD) the cooled state orders at 26 K, against 128 K in mean field. Since that state isn't the collinear order that was calculated, neither of its temperatures is given as a value.", "The remaining notes are on the crystal's structure and ground state.", "Learned potentials relaxed some other structures of this formula and put them higher, and DFT didn't calculate them, so one may still be lower.", "Without a U, the gap in r²SCAN of a compound with moments on an open d shell can be several times too narrow."]}, "run_times": {"this_property": ["r²SCAN single point, 2 runs (15 atoms, 108 k-points, spin-polarised): 29 to 30 s each on 4 vCPUs (AMD EPYC).", "r²SCAN single point, 18 runs (spin-polarised): from 12 s (30 atoms, 49 k-points) to 37 s (30 atoms, 36 k-points) on 16 vCPUs (AMD EPYC), summing to 6.9 min.", "UppASD, classical Heisenberg Monte Carlo temperature scan with the model's ground state (4 spins and 54 couplings per cell, supercells of some thousands of spins): 37 s on 16 vCPUs (AMD EPYC).", "Together these used 2.1 vCPU-hours."]}}